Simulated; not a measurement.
{"formula": "W3O8", "space_group": "Cmmm", "property": "magnetic moments under pressure", "method": {"name": "r²SCAN+U (U = 3 eV on W), from cells of slightly less and more volume with the shape and atoms relaxed, at 0 K", "program": "dft", "known_error": "In our tests of r²SCAN on three strongly magnetic metals, the net moment's fall with pressure was within 12% of the measured one in two of them, but three times too small in YFe₂, and in 29 crystals whose d ln m/d ln V was 1 or more, another meta-GGA found no magnetic order in half, and typically differed by a factor of two in the rest."}, "notes": ["The values leave out spin–orbit coupling.", "The remaining notes are on the crystal's structure and ground state.", "The magnetic orders were compared without spin–orbit coupling, which is strong on W, and can change which is lowest.", "r²SCAN+U can choose the wrong magnetic order, or give one to a crystal that really has none.", "A U can give moments to a compound with one d electron that really has none, as it does the metal SrVO₃, and VO₂, whose ions really pair."], "caution": "The crystal's structure or ground state is in some doubt; see the notes after the results.", "values": {"log_moment_slope_with_log_volume": 1.06, "hydrostatic_bulk_modulus_GPa": 286}, "structure": {"cell": {"a": 6.367, "b": 10.494, "c": 3.788}, "sites": [["W", "2a", 0, 0, 0], ["W", "4i", 0, 0.3156, 0], ["O", "2b", 0.5, 0, 0], ["O", "2d", 0, 0, 0.5], ["O", "4j", 0, 0.3102, 0.5], ["O", "8p", 0.1855, 0.1516, 0]], "relaxed_in": "r²SCAN+U (U = 3 eV on W)", "starting_structure": "a calculated one from the Materials Project"}, "ground_state": {"method": "r²SCAN+U", "program": "dft", "energy_above_hull_meV_per_atom": 14, "magnetic_order": "ferromagnetic"}, "notes_on_the_results": {"notes": ["With 2% less and more volume (steps of 0.02 in ln V), and the shape and atoms relaxed, in the same magnetic order, the pressure changes by +5.98 and −5.47 GPa, which is a bulk modulus of 286 GPa. Each 1% of volume changes a by 0.43%, b by 0.28% and c by 0.29%.", "The integral of the spin density's size, which is 0.25 μB per atom, changes by −2.23% when squeezed and by +2.01% when stretched, so d ln m/d ln V is 1.06. The net moment changes by −0.008 and +0.001 μB per formula unit.", "The remaining notes are on the crystal's structure and ground state.", "The crystal comes out as a metal with its U, which suits insulators: a U favours moments, and an order of charges or orbitals that would open a gap can be missed.", "A U works against bonds between atoms of Mo or W, and favours moments in their place: in our tests with r²SCAN, it removed the pairs of MoO₂'s measured structure, and took the real La₂Mo₂O₇ from 9 to 67 meV per atom above the hull. Here such atoms have moments and lie near enough to bond, so those moments, the structure and any gap may be false, and the crystal may seem more stable than it is."]}, "run_times": {"this_property": ["r²SCAN+U relaxation in a fixed cell, 6 runs (11 atoms, 704 k-points, spin-polarised): from 18 s (2 steps) to 51 s (5 steps) on 16 vCPUs, summing to 2.7 min."]}}